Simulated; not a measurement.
{"formula": "Mg4Pd3As", "space_group": "R-3m", "property": "relaxed structure and formation energy", "method": {"name": "r²SCAN", "program": "dft", "known_error": "On alloys and other crystals with few anions or none in our tests, it missed measured formation enthalpies by 0.05 eV per atom and volumes by 1.5% on average. Its competing phases and elements may have used any of our builds. Put on one zero, their energies agreed within 0.13 meV per atom in nine of ten, but about one magnetic run in fifty ended in another state."}, "notes": ["A learned potential took the relaxation's first steps, and DFT finished it. No distortion of lower symmetry was looked for, except any that an order of spins or orbitals brings, so the crystal may be unstable against one.", "The hull is built from a list of measured and predicted phases of these elements, in the same method. Most of those were relaxed by a learned potential and then loosely by DFT, which in a few left the potential's cell as it was.", "In our tests the cohesive energies of 22 transition metals missed by 0.4 eV per atom on average, and a compound carries its elements' errors in proportion.", "The states at the Fermi level are averaged over about 0.1 eV.", "A label such as Mg1 counts that element's sites, in the structure's order.", "The formation energy is relative to hcp Mg, fcc Pd (ferromagnetic in r²SCAN, unlike the real metal; the moments lower that metal by about 10 meV per Pd atom) and black As (not its usual form).", "Our list of phases has no other structure of this formula, so none was compared."], "structure": {"cell": {"a": 4.476, "c": 22.887}, "sites": [["Mg", "6c", 0, 0, 0.1199], ["Mg", "6c", 0, 0, 0.3727], ["Pd", "3a", 0, 0, 0], ["Pd", "6c", 0, 0, 0.2552], ["As", "3b", 0, 0, 0.5]], "relaxed_in": "r²SCAN", "before_relaxation": {"source": "a calculated one from the Alexandria database", "space_group": "R-3m", "cell": {"a": 4.527, "c": 22.906}, "sites": [["Mg", "6c", 0, 0, 0.1203], ["Mg", "6c", 0, 0, 0.3727], ["Pd", "3a", 0, 0, 0], ["Pd", "6c", 0, 0, 0.2539], ["As", "3b", 0, 0, 0.5]]}}, "values": {"formation_energy_eV_per_atom": -0.615, "energy_above_hull_meV_per_atom": 112, "cohesive_energy_eV_per_atom": 3.37, "band_gap_eV": 0.0, "states_at_fermi_level_per_eV_per_atom": 0.33, "unenhanced_sommerfeld_coefficient_mJ_per_K2_per_mol_of_atoms": 0.77, "density_g_per_cm3": 6.16, "volume_Å3_per_atom": 16.55, "magnetic_order": "none", "dimensions_of_bonding": 3, "is_polar": false, "nearest_neighbours_Å": {"Mg–Pd": 2.69, "Mg–As": 2.8}, "neighbours": {"Mg1": "5 Pd (1 at 2.74, 3 at 2.76 and 1 at 3.10 Å), 3 As at 2.80 Å and 3 Mg at 3.17 Å", "Mg2": "7 Pd (1 at 2.69, 3 at 2.73 and 3 at 2.74 Å), 1 As at 2.91 Å and 6 Mg (3 at 3.15 and 3 at 3.17 Å)", "Pd1": "8 Mg at 2.74 Å and 6 Pd at 3.14 Å", "Pd2": "8 Mg (7 at 2.69 to 2.76 and 1 at 3.10 Å), 3 Pd at 3.14 Å and 3 As at 3.28 Å", "As": "8 Mg (6 at 2.80 and 2 at 2.91 Å) and 6 Pd at 3.28 Å"}, "lowest_mixture_of_other_formulas": [{"formula": "MgPd", "space_group": "Pm-3m", "share_of_atoms": 0.611, "formation_energy_eV_per_atom": -0.717, "structure_is_from": "the Materials Project"}, {"formula": "Mg3As2", "space_group": "Ia-3", "share_of_atoms": 0.278, "formation_energy_eV_per_atom": -0.794, "structure_is_from": "the Materials Project"}, {"formula": "Mg2Pd5As", "space_group": "Pbam", "share_of_atoms": 0.111, "formation_energy_eV_per_atom": -0.615, "structure_is_from": "Alexandria"}], "energy_above_that_mixture_meV_per_atom": 112}, "notes_on_the_results": {"notes": ["Through its 3 As, Mg1 shares a face with 1 Pd, edges with 3 Mg and 3 Pd, and corners with 15 Mg (Mg–As–Mg 68 to 180°) and 9 Pd. Through its 1 As, Mg2 shares corners with 7 Mg (Mg–As–Mg 68 to 180°) and 6 Pd. Through its 3 As, Pd2 shares a face with 1 Mg, edges with 3 Mg and 3 Pd, and corners with 15 Mg and 9 Pd (Pd–As–Pd 86 to 180°).", "No lower state came from starting with parallel spins."]}, "run_times": {"relaxation_and_ground_state": ["The learned potential PET-MAD, first guess at the structure, which DFT may not use (8 atoms): 17 s on 4 vCPUs (AMD EPYC).", "r²SCAN single point, 5 runs (8 atoms): from 11 s (256 k-points, light settings) to 25 s (864 k-points) on 4 vCPUs (Intel Xeon), summing to 84 s.", "r²SCAN relaxation (8 atoms, 338 k-points, 5 steps): 8 s on 16 vCPUs (AMD EPYC).", "r²SCAN single point with band energies (8 atoms, 392 k-points, bands at 180 k-points): 6 s on 16 vCPUs (AMD EPYC).", "Together these used 10 vCPU-minutes."]}}